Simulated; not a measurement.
{"material": "Fddd TiSi₂(001) on Pm-3m YbIn(111)", "family": "joints between two conductors", "design": {"substrate": "YbIn", "film": "TiSi2", "fit": 1}, "method": "One abrupt interface between two stoichiometric slabs in vacuum, at 0 K, with the film strained to the substrate. Indices are on the axes of each space group's standard setting. Each crystal was relaxed beforehand in r²SCAN+rVV10 in VASP. The learned potential PET-MAD ranked its faces and endings, and with D3 chose the arrangement, and but for magnetic metals and some other magnets set the film's thinning and inner displacements and each slab's far face, which DFT holds as they are. r²SCAN+rVV10 in our DFT code (PAW, 480 eV, dipole correction) relaxed up to 6 Å on each side of the interface, and the same atoms of each slab alone, for up to three pairs of endings. The values are those of the pair with the highest work of separation less the cost of its two cuts, which is the potential's less what the bare slabs gain in DFT.", "check_against_measurements": {"summary": "The works were compared with published values for 30 pairs. The 6 pairs of solid elements, whose values rest on estimated surface energies, were 0.27 J/m² off (root mean square), but the 24 of a metal on a carbide, nitride or boride, mostly measured as liquid drops and then raised by 28% (the median by which the solid metals' calculated surface energies exceed their liquids' measured surface tensions), were 1.3 J/m² too high on average, and their differences hardly beat predicting none (1.15 against 1.26 J/m²). The work functions of 41 faces, nearly all of elements, were 0.31 eV off, and 0.11 eV too low on average. Works between other compounds, and the distance, are unchecked. About a fifth of the library was added after this comparison: most of its magnets, ordered alloys and semimetals, every crystal of over 24 atoms, and those with Pr, Nd or a noble gas.", "properties": {"work of separation": {"bar": "missed, with an error in a change of 1.18 J/m², against a bar of 0.45 and 1.44 for predicting no change", "least_change_taken_as_resolved": "1.45 J/m²"}, "contact potential": {"bar": "missed, with an error in a change of 0.41 eV, against a bar of 0.30 and 0.82 for predicting no change", "least_change_taken_as_resolved": "0.45 eV"}}}, "warnings": ["Nothing tests how far the two crystals would react in time, or whether this interface could be grown. Other faces, endings or oxygen contents can give very different values."], "substrate": {"formula": "YbIn", "space_group": "Pm-3m", "lattice_lengths_A": [3.741, 3.741, 3.741], "face": "(111)", "cells_in_the_ending": 1, "outer_planes_before_relaxing": "In, Yb at 1.1 Å, In at 2.2 Å", "on_the_relaxed_bare_face": "each element's outermost atom lies at a depth of 0.0 Å for In and 0.9 Å for Yb", "bare_work_function_eV": 4.28}, "film": {"formula": "TiSi2", "space_group": "Fddd", "lattice_lengths_A": [4.777, 8.226, 8.508], "face": "(001)", "cells_in_the_ending": 1, "outer_planes_before_relaxing": "TiSi₂, TiSi₂ at 2.1 Å", "on_the_relaxed_bare_face": "each element's outermost atom lies at a depth of 0.0 Å for Ti and 0.1 Å for Si", "note": "The lattice lengths are the unstrained crystal's, and the bare levels the strained film's.", "bare_work_function_eV": 3.81}, "fit": "4 cells of TiSi₂(001) on 3 of YbIn(111), with [1-10] along [1-21], in 72.7 Å² and 108 atoms; the film is strained by −3.5% and −4.1% in the plane and +1.9% along its normal", "values": {"work_of_separation_J_per_m2": 1.76, "shortest_distance_across_A": 2.64, "contact_potential_eV": -0.47}, "standard_errors": {}, "definitions": {"work_of_separation_J_per_m2": "The energy to part the interface into two relaxed slabs, with the film still strained.", "shortest_distance_across_A": "The shortest distance between an atom of the substrate and one of the film.", "contact_potential_eV": "The film's work function less the substrate's, on the bare faces that join."}, "search": ["the learned potential PET-MAD, with D3's dispersion, relaxed 32 placings of 2 pairs of endings, and has a work of separation of 1.92 J/m² for this one", "YbIn ends, before relaxing and in one cell of its face, in In, Yb at 1.1 Å, In at 2.2 Å", "TiSi₂ ends, before relaxing and in one cell of its face, in TiSi₂, TiSi₂ at 2.1 Å", "the potential has no spin, and was given Ca in place of Yb"], "other_endings": ["in the same DFT with YbIn ending in Yb, In at 1.1 Å, Yb at 2.2 Å, which ranks 0.24 J/m² behind: contact potential +1.22 eV and work of separation 1.57 J/m², with a bare work function of 2.59 eV for YbIn and Si–Yb nearest across (its joined cell's furthest atom, of In, moved 0.80 Å)"], "bonding": "shortest distance across 2.64 Å (Si–In, the film's atom first); contacts within 1.17 times their covalent radii and 0.7 Å of both atoms' shortest: Si–In 5.5 per nm² at 2.64–2.93 Å, Ti–In 5.5 per nm² at 2.86–3.32 Å, Si–Yb 8.3 per nm² at 2.88–3.44 Å, Ti–Yb 4.1 per nm² at 3.04–3.40 Å", "structure": {"cell_A": [[0.0, 9.163, 0.0], [-7.936, -4.582, 0.0], [0.0, 0.0, 38.4]], "symbols": "Yb In Yb In Yb In Yb In Yb In Yb In Yb In Yb In Yb In Yb In Yb In Yb In Yb In Yb In Yb In Yb In Yb In Yb In Ti Si Si Ti Si Si Ti Si Si Ti Si Si Ti Si Si Ti Si Si Ti Si Si Ti Si Si Ti Si Si Ti Si Si Ti Si Si Ti Si Si Ti Si Si Ti Si Si Ti Si Si Ti Si Si Ti Si Si Ti Si Si Ti Si Si Ti Si Si Ti Si Si Ti Si Si Ti Si Si Ti Si Si", "substrate_atoms": 36, "positions_from_the_learned_potential_A": [[-5.3, 0.0, 6.58], [-5.29, 3.06, 7.71], [-2.65, 1.53, 8.8], [-5.29, 0.0, 9.89], [-5.29, 3.05, 11.05], [-2.65, 1.53, 12.16], [-5.29, 0.0, 13.24], [-5.4, 3.23, 14.51], [-2.9, 1.51, 15.48], [-5.32, -0.06, 17.51], [-5.92, 3.26, 18.13], [-3.19, 1.85, 18.6], [-0.01, 0.0, 6.58], [-0.0, 3.06, 7.71], [-5.29, -3.05, 8.8], [-7.94, -4.58, 9.89], [-0.0, 3.05, 11.05], [-5.29, -3.05, 12.16], [-0.0, 0.0, 13.24], [-0.06, 2.87, 14.54], [-5.1, -2.84, 15.59], [-7.9, -4.51, 16.16], [-7.78, -2.21, 18.28], [-4.39, 5.97, 18.69], [-2.65, 4.58, 6.58], [-2.65, -1.52, 7.71], [-0.0, 6.11, 8.8], [-2.65, 4.58, 9.89], [-2.65, 7.64, 11.05], [-0.0, 6.11, 12.16], [-2.65, 4.58, 13.24], [-2.45, 7.64, 14.45], [-7.85, 1.33, 15.52], [-2.57, 4.46, 16.84], [-2.15, -1.05, 18.04], [-0.22, 5.65, 18.67], [-7.82, -0.97, 31.82], [-2.54, 3.65, 31.7], [-1.19, 5.85, 31.7], [-1.86, 2.46, 29.57], [-3.22, 4.73, 29.59], [-0.51, 4.77, 29.59], [-1.86, 4.75, 27.44], [-0.52, 7.08, 27.43], [-3.2, 2.42, 27.43], [-7.81, 1.31, 25.27], [-1.24, 3.56, 25.32], [-2.5, 5.93, 25.29], [-7.82, -0.97, 23.21], [-2.5, 3.62, 23.18], [-1.24, 5.87, 23.14], [-1.88, 6.96, 20.97], [-3.17, 4.67, 21.04], [-0.62, 4.64, 21.05], [-7.82, 3.61, 31.82], [-2.54, -0.93, 31.7], [-1.19, 1.27, 31.7], [-1.86, 7.04, 29.57], [-3.22, 0.15, 29.59], [-0.51, 0.19, 29.59], [-1.86, 0.17, 27.44], [-0.52, 2.5, 27.43], [-3.2, 7.0, 27.43], [-7.82, -3.27, 25.3], [-1.22, 8.15, 25.29], [-2.51, 1.34, 25.27], [-7.81, 3.6, 23.14], [-2.5, -0.96, 23.12], [-1.21, 1.26, 23.14], [-1.89, 2.41, 21.03], [-3.11, 0.08, 20.94], [-0.51, 0.14, 20.87], [-3.85, 1.32, 31.82], [-6.51, 1.36, 31.7], [-5.15, 3.56, 31.7], [-5.83, 0.17, 29.57], [-7.19, 2.44, 29.59], [-4.47, 2.48, 29.59], [-5.83, 2.46, 27.44], [-4.49, 4.79, 27.43], [-7.17, 0.13, 27.43], [-3.86, 3.6, 25.3], [-5.19, 1.28, 25.26], [-6.47, 3.64, 25.28], [-3.84, 1.32, 23.09], [-6.46, 1.35, 23.07], [-5.2, 3.59, 23.14], [-5.81, 4.83, 21.0], [-7.11, 2.53, 20.93], [-4.53, 2.57, 20.91], [-3.85, 5.9, 31.82], [-6.51, -3.22, 31.7], [-5.15, -1.02, 31.7], [-5.83, 4.75, 29.57], [-7.19, -2.14, 29.59], [-4.47, -2.1, 29.59], [-5.83, -2.12, 27.44], [-4.49, 0.21, 27.43], [-7.17, 4.71, 27.43], [-3.85, -0.98, 25.28], [-5.19, 5.86, 25.31], [-6.46, -0.93, 25.31], [-3.86, 5.91, 23.17], [-6.46, -3.22, 23.18], [-5.23, -0.95, 23.13], [-5.85, 0.19, 20.81], [-7.18, -2.13, 21.12], [-4.51, -1.99, 21.06]], "relaxed_positions_A": [[-5.3, 0.0, 6.58], [-5.29, 3.06, 7.71], [-2.65, 1.53, 8.8], [-5.29, 0.0, 9.89], [-5.29, 3.05, 11.05], [-2.65, 1.53, 12.16], [-5.29, 0.0, 13.24], [-5.37, 3.15, 14.46], [-2.82, 1.54, 15.38], [-5.31, 0.0, 17.06], [-5.97, 3.27, 18.11], [-3.2, 1.91, 18.4], [-0.01, 0.0, 6.58], [-0.0, 3.06, 7.71], [-5.29, -3.05, 8.8], [-7.94, -4.58, 9.89], [-0.0, 3.05, 11.05], [-5.29, -3.05, 12.16], [0.0, 0.0, 13.24], [-0.02, 2.93, 14.47], [-5.17, -2.92, 15.47], [-7.96, -4.58, 16.19], [-7.78, -2.19, 18.18], [-4.47, 6.0, 18.49], [-2.65, 4.58, 6.58], [-2.65, -1.52, 7.71], [-0.0, 6.11, 8.8], [-2.65, 4.58, 9.89], [-2.65, 7.64, 11.05], [0.0, 6.11, 12.16], [-2.65, 4.58, 13.24], [-2.54, 7.66, 14.46], [-7.89, 1.38, 15.41], [-2.62, 4.52, 16.66], [-2.21, -0.97, 18.13], [-0.2, 5.64, 18.48], [-7.81, -0.97, 31.72], [-2.54, 3.65, 31.61], [-1.18, 5.85, 31.61], [-1.86, 2.46, 29.48], [-3.21, 4.73, 29.5], [-0.5, 4.78, 29.49], [-1.86, 4.75, 27.34], [-0.52, 7.08, 27.33], [-3.2, 2.42, 27.33], [-7.8, 1.31, 25.17], [-1.23, 3.57, 25.22], [-2.5, 5.92, 25.19], [-7.81, -0.97, 23.1], [-2.49, 3.62, 23.08], [-1.22, 5.85, 23.03], [-1.85, 6.93, 20.87], [-3.17, 4.64, 20.96], [-0.6, 4.58, 20.86], [-7.81, 3.61, 31.72], [-2.54, -0.93, 31.61], [-1.18, 1.27, 31.61], [-1.86, 7.04, 29.48], [-3.21, 0.15, 29.5], [-0.5, 0.19, 29.49], [-1.86, 0.17, 27.34], [-0.52, 2.5, 27.33], [-3.2, 7.0, 27.33], [-7.81, -3.26, 25.2], [-1.21, 8.15, 25.18], [-2.5, 1.34, 25.16], [-7.82, 3.6, 22.99], [-2.5, -0.95, 23.01], [-1.19, 1.25, 23.03], [-1.88, 2.37, 20.9], [-3.13, 0.06, 20.84], [-0.49, 0.08, 20.65], [-3.84, 1.32, 31.72], [-6.5, 1.36, 31.61], [-5.15, 3.56, 31.61], [-5.83, 0.17, 29.48], [-7.18, 2.44, 29.5], [-4.47, 2.48, 29.49], [-5.83, 2.46, 27.34], [-4.49, 4.79, 27.33], [-7.17, 0.13, 27.33], [-3.85, 3.6, 25.19], [-5.18, 1.28, 25.15], [-6.47, 3.64, 25.17], [-3.83, 1.32, 22.95], [-6.46, 1.36, 22.96], [-5.18, 3.57, 23.02], [-5.8, 4.85, 20.88], [-7.12, 2.53, 20.8], [-4.51, 2.57, 20.74], [-3.84, 5.9, 31.72], [-6.5, -3.22, 31.61], [-5.15, -1.02, 31.61], [-5.83, 4.75, 29.48], [-7.18, -2.14, 29.5], [-4.47, -2.1, 29.49], [-5.83, -2.12, 27.34], [-4.49, 0.21, 27.33], [-7.17, 4.71, 27.33], [-3.84, -0.98, 25.17], [-5.19, 5.86, 25.2], [-6.45, -0.94, 25.21], [-3.85, 5.9, 23.04], [-6.48, -3.22, 23.06], [-5.2, -0.96, 23.02], [-5.82, 0.2, 20.7], [-7.18, -2.1, 20.99], [-4.47, -2.01, 20.91]], "largest_force_eV_per_A": 0.033}, "run_times": ["structure search with the learned potential PET-MAD and D3 (108 atoms): 128 s on 16 vCPUs (AMD EPYC).", "r²SCAN+rVV10 relaxation of a slab in our DFT code, 4 runs (36 to 108 atoms): 320 to 3,160 s each on 16 vCPUs (Intel Xeon).", "r²SCAN+rVV10 single point of a slab in our DFT code, 4 runs (36 to 108 atoms): 267 to 2,385 s each on 16 vCPUs (Intel Xeon).", "r²SCAN+rVV10 relaxation of a slab in our DFT code (72 atoms): 69 s on 16 vCPUs (Intel Xeon).", "r²SCAN+rVV10 single point of a slab in our DFT code (72 atoms): 69 s on 16 vCPUs (Intel Xeon)."]}